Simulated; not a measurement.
{"formula": "BaYF5", "space_group": "P4/mmm", "property": "Bader charges", "method": {"name": "r²SCAN, with Bader's analysis of the density", "program": "our DFT code", "known_error": "In our tests on over 100 crystals, our DFT code's and VASP's mean charges of an element differed by 0.01 e in the median, and by about 0.3 e at most, in perchlorates, where our DFT code's match a calculation with all the electrons."}, "notes": ["A Bader charge is not an oxidation state: in a salt it's usually smaller, and in an alloy it also counts how the atoms share the space.", "Our own script averages the atoms' charges, and gives any maximum of the density on a bond between two like atoms of a non-metal or metalloid to those atoms.", "The remaining notes are on the crystal's structure and ground state.", "The gap of a halide in r²SCAN is typically 25 to 35% too narrow, by our tests."], "structure": {"cell": {"a": 3.859, "c": 6.629}, "sites": [["Ba", "1a", 0, 0, 0], ["Y", "1d", 0.5, 0.5, 0.5], ["F", "1c", 0.5, 0.5, 0], ["F", "4i", 0, 0.5, 0.3132]], "relaxed_in": "r²SCAN", "starting_structure": "a calculated one from the Alexandria database"}, "values": {"mean_charges_e": {"Ba": 1.73, "Y": 2.43, "F": -0.83}, "mean_basin_volumes_Å3": {"Ba": 21.5, "Y": 11.9, "F": 13.1}}, "ground_state": {"method": "r²SCAN", "program": "our DFT code", "energy_above_hull_meV_per_atom": 31, "magnetic_order": "none"}, "notes_on_the_results": {"notes": ["The remaining notes are on the crystal's structure and ground state.", "Another structure of this formula, one from the Materials Project in space group C2/c, lies 23 meV per atom below the crystal."]}, "run_times": {"this_property": ["Our DFT code, r²SCAN single point with Bader charges (7 atoms, 384 k-points): 7 s on 4 vCPUs (AMD EPYC)."]}}